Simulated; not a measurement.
{"formula": "Co5Ni2Rh2", "space_group": "P-1", "property": "relaxed structure and formation energy", "method": {"name": "r²SCAN", "program": "dft", "known_error": "On magnetic metals in our tests, it missed measured formation enthalpies by 0.08 eV per atom and volumes by 2% on average. Its competing phases and elements may have used any of our builds. Put on one zero, their energies agreed within 0.13 meV per atom in nine of ten, but about one magnetic run in fifty ended in another state."}, "notes": ["A learned potential took the relaxation's first steps, and DFT finished it. No distortion of lower symmetry was looked for, except any that an order of spins or orbitals brings, so the crystal may be unstable against one.", "The hull is built from a list of measured and predicted phases of these elements, in the same method. Most of those were relaxed by a learned potential and then loosely by DFT, which in a few left the potential's cell as it was.", "In our tests the cohesive energies of 22 transition metals missed by 0.4 eV per atom on average, and a compound carries its elements' errors in proportion.", "The states at the Fermi level are averaged over about 0.1 eV.", "A label such as Co1 counts that element's sites, in the structure's order.", "The formation energy is relative to ferromagnetic fcc Co (lower in r²SCAN than its usual form), ferromagnetic fcc Ni and fcc Rh.", "Our list of phases has no other structure of this formula, so none was compared.", "r²SCAN puts the magnetic metals Cr, Fe and Co too low in energy beside many of their compounds, so one that has been made can seem unstable, most of all where that element is among its competing phases. In our tests, the formation energies of CoSb, Co₂P, Zr₂Co, HfCo₂, FeGe, FeSi and Cr₃Si lay about 0.1 to 0.2 eV per atom above measured ones, but those of Pt's alloys with Cr or Fe (CrPt₃, FePt, FePt₃ and Fe₃Pt) lay about as far below.", "The calculation leaves out spin–orbit coupling, which is strong on Rh, and can change or remove the moments, and with them the order and any gap.", "r²SCAN can give a metal moments that are too large, or that the real one lacks, and can choose the wrong order."], "structure": {"cell": {"a": 4.377, "b": 4.426, "c": 5.695, "alpha": 82.8, "beta": 74.75, "gamma": 79.56}, "sites": [["Co", "1a", 0, 0, 0], ["Co", "2i", 0.3346, 0.6576, 0.6793], ["Co", "2i", 0.4429, 0.8917, 0.2096], ["Ni", "2i", 0.2253, 0.4444, 0.1031], ["Rh", "2i", 0.1239, 0.2188, 0.5577]], "relaxed_in": "r²SCAN", "before_relaxation": {"source": "a calculated one from the Alexandria database", "space_group": "P-1", "cell": {"a": 4.409, "b": 4.464, "c": 5.721, "alpha": 82.86, "beta": 75.08, "gamma": 79.63}, "sites": [["Co", "1a", 0, 0, 0], ["Co", "2i", 0.3371, 0.6594, 0.6772], ["Co", "2i", 0.446, 0.8919, 0.2102], ["Ni", "2i", 0.2248, 0.4446, 0.1032], ["Rh", "2i", 0.1206, 0.2188, 0.5569]]}}, "values": {"formation_energy_eV_per_atom": 0.021, "energy_above_hull_meV_per_atom": 47, "cohesive_energy_eV_per_atom": 4.85, "band_gap_eV": 0.0, "states_at_fermi_level_per_eV_per_atom": 0.88, "unenhanced_sommerfeld_coefficient_mJ_per_K2_per_mol_of_atoms": 2.06, "density_g_per_cm3": 9.83, "volume_Å3_per_atom": 11.59, "magnetic_order": "ferromagnetic", "kind_of_order_is_decided_in_this_method": true, "net_moment_μB_per_formula_unit": 12.87, "dimensions_of_bonding": 3, "is_polar": false, "nearest_neighbours_Å": {"Co–Co": 2.42, "Co–Ni": 2.43, "Co–Rh": 2.52}, "neighbours": {"Co1": "6 Co (2 at 2.48, 2 at 2.50 and 2 at 2.52 Å), 4 Ni (2 at 2.54 and 2 at 2.55 Å) and 2 Rh at 2.54 Å [cuboctahedron]", "Co2": "3 Ni (1 at 2.43, 1 at 2.50 and 1 at 2.53 Å), 5 Co at 2.50 to 2.70 Å and 4 Rh at 2.52 to 2.64 Å [cuboctahedron]", "Co3": "6 Co at 2.42 to 2.70 Å, 3 Ni (1 at 2.45, 1 at 2.52 and 1 at 2.55 Å) and 3 Rh (1 at 2.53, 1 at 2.55 and 1 at 2.59 Å) [cuboctahedron]", "Ni": "8 Co at 2.43 to 2.55 Å, 2 Ni at 2.49 and 2.50 Å and 2 Rh at 2.58 and 2.61 Å [cuboctahedron]", "Rh": "8 Co at 2.52 to 2.64 Å, 2 Ni at 2.58 and 2.61 Å and 2 Rh at 2.61 Å [cuboctahedron]"}, "lowest_mixture_of_other_formulas": [{"formula": "Co7Rh6", "space_group": "R-3m", "share_of_atoms": 0.481, "formation_energy_eV_per_atom": -0.029, "structure_is_from": "our own calculations"}, {"formula": "CoNi", "space_group": "Pmma", "share_of_atoms": 0.37, "formation_energy_eV_per_atom": -0.024, "structure_is_from": "our own calculations"}, {"formula": "Co3Ni", "space_group": "P6_3/mmc", "share_of_atoms": 0.148, "formation_energy_eV_per_atom": -0.021, "structure_is_from": "the Materials Project"}], "energy_above_that_mixture_meV_per_atom": 47}, "run_times": {"relaxation_and_ground_state": ["The learned potential PET-OMat, first guess at the structure, which DFT may not use (9 atoms): 10 s on 4 vCPUs (AMD EPYC).", "r²SCAN single point (9 atoms, 96 k-points, spin-polarised): 21 s on 4 vCPUs (Intel Xeon).", "r²SCAN single point, 53 runs: from 10 s (9 atoms, 432 k-points, light settings) to 1.7 min (36 atoms, 132 k-points, spin-polarised, light settings) on 16 vCPUs, summing to 30 min.", "r²SCAN relaxation, 5 runs (spin-polarised, 6 steps): from 34 s (9 atoms, 420 k-points) to 3.9 min (36 atoms, 108 k-points) on 16 vCPUs (AMD EPYC), summing to 7.4 min.", "r²SCAN single point with band energies, 3 runs (9 atoms, 880 k-points, spin-polarised): from 52 s (bands at 376 k-points) to 65 s (bands at 377 k-points) on 16 vCPUs (AMD EPYC), summing to 3.0 min.", "Together these used 11 vCPU-hours."]}}